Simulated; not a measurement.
{"formula": "MnCoPt6", "space_group": "P4/mmm", "property": "orbital make-up of the electronic states", "method": {"name": "r²SCAN, with Löwdin's projections of the states", "program": "our DFT code", "known_error": "In our tests on 61 crystals, our DFT code and VASP agreed within 0.05 eV on a centre and 1 point on a share nine times in ten, but another choice of orbitals often changes a share by 10 to 60% of itself, and typically moves a centre by 0.1 eV, or by 0.3 for an early metal's d and 0.7 for a metal's p."}, "notes": ["Our DFT code projects the states on free atoms' orbitals, made orthogonal by Löwdin's method, and our own script averages over energy, so counts and shares are approximate.", "A shell's centre is the mean energy of the middle 80% of its filled states, over all its element's atoms, and its marks are the means around their 10% and 90% points. Its count includes its share of the bonds, so a formally empty shell has one too.", "Energies are from the Fermi level, and states are counted down to −12 eV. A shell may have gaps between its marks, so its centre is a mean and needn't be a level. Weight in a distant band can pull a mark far out, and the centre too.", "Densities of states are of both spins, and are converged to about 5%, except beside narrow peaks and in dips. Those at the Fermi level are averaged over about 0.1 eV, so beside a steep edge they take in its tail.", "The rest of the states lies in shells that aren't named, such as most elements' outer s, or in no orbital, as between the atoms. Most metals' empty p shells aren't projected on, so their neighbours' counts and shares take in part of that weight.", "These states are calculated without spin–orbit coupling, which would split Pt 5d.", "The remaining notes are on the crystal's structure and ground state.", "r²SCAN puts the magnetic metals Cr, Fe and Co too low in energy beside many of their compounds, so one that has been made can seem unstable, most of all where that element is among its competing phases.", "r²SCAN can give a metal moments that are too large, or that the real one lacks, and can choose the wrong order."], "values": {"filled_shells": {"Mn 3d": {"electrons_per_atom": 5.5, "centre_eV": -3.06, "lower_mark_eV": -5.4, "upper_mark_eV": -1.1}, "Co 3d": {"electrons_per_atom": 7.5, "centre_eV": -3.03, "lower_mark_eV": -5.4, "upper_mark_eV": -0.8}, "Pt 5d": {"electrons_per_atom": 9.0, "centre_eV": -3.58, "lower_mark_eV": -6.1, "upper_mark_eV": -1.0}}, "states_at_the_fermi_level_per_eV_per_atom": 0.85, "mean_states_per_eV_per_atom_in_ranges_from_the_fermi_level": {"−1.5 to 0 eV": 1.06, "−0.3 to 0 eV": 0.79, "0 to 0.3 eV": 0.85, "0 to 1.5 eV": 0.58}, "shares_at_the_fermi_level_percent": {"Pt 5d": 78, "Co 3d": 9, "Mn 3d": 3, "the rest": 10}, "states_at_the_fermi_level_per_eV_per_atom_of_its_element": {"Mn 3d": 0.17, "Co 3d": 0.64, "Pt 5d": 0.88}}, "structure": {"cell": {"a": 3.893, "c": 7.773}, "sites": [["Mn", "1a", 0, 0, 0], ["Co", "1b", 0, 0, 0.5], ["Pt", "1c", 0.5, 0.5, 0], ["Pt", "1d", 0.5, 0.5, 0.5], ["Pt", "4i", 0, 0.5, 0.2535]], "relaxed_in": "r²SCAN", "starting_structure": "a calculated one from the Alexandria database"}, "ground_state": {"method": "r²SCAN", "program": "our DFT code", "energy_above_hull_meV_per_atom": 2, "magnetic_order": "antiferromagnetic"}, "notes_on_the_results": {"notes": ["Within 1.5 eV of the Fermi level the density of states, per eV and atom and averaged over about 0.1 eV, is highest (1.49) at −1.25 eV. Within 1.5 eV of the Fermi level it is lowest (0.16) at +1.45 eV."]}, "run_times": {"this_property": ["Our DFT code, r²SCAN single point with density of states (16 atoms, 245 k-points, 1,296-point k-mesh for the density of states, spin-polarised): 82 s on 16 vCPUs (AMD EPYC)."]}}